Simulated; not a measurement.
{"formula": "Bi6SiTe10", "space_group": "R-3m", "property": "effective masses", "method": {"name": "r²SCAN+rVV10 without spin–orbit coupling or phonons, as the bare bands' conductivity masses, averaged over each edge's carriers at 300 K", "program": "The DFT code and BoltzTraP2 26.3.1", "known_error": "In our tests on two lead chalcogenides, of whose gaps spin–orbit coupling takes much, masses without it were about four times the measured ones or more."}, "notes": ["A carrier's mass is the harmonic mean over directions.", "The distance to the next band is the least at one k-point, among the states within 0.1 eV of the edge.", "Coordinates of k are in the reciprocal axes of the conventional cell.", "The remaining notes are on the crystal's structure and ground state.", "Without spin–orbit coupling, the gap in r²SCAN+rVV10 of a compound of Pb, Bi or Po can be far wider than the real one, as it is in PbTe and Bi₂Te₃.", "With spin–orbit coupling a gap in r²SCAN+rVV10 is usually too narrow, so it needn't be nearer the real one than the gap without."], "caution": "Some of these results are doubtful; see the notes after them.", "structure": {"cell": {"a": 4.353, "c": 104.715}, "sites": [["Bi", "6c", 0, 0, 0.2368], ["Bi", "6c", 0, 0, 0.2984], ["Bi", "6c", 0, 0, 0.4692], ["Si", "3a", 0, 0, 0], ["Te", "6c", 0, 0, 0.0515], ["Te", "6c", 0, 0, 0.1162], ["Te", "6c", 0, 0, 0.181], ["Te", "6c", 0, 0, 0.3482], ["Te", "6c", 0, 0, 0.4133]], "relaxed_in": "r²SCAN+rVV10", "starting_structure": "a guess, made by putting other elements into another crystal's structure, and relaxing or resizing it with learned potentials"}, "values": {"electron_mass_mₑ": 0.43, "electron_masses_by_direction_mₑ": {"in the ab plane": 0.3, "along c": 3.4}, "electron_density_of_states_mass_mₑ": 0.65, "effective_density_of_conduction_states_at_300_K_per_cm3": 1.3e+19, "conduction_bottom_at": "zone-boundary point k = (0, 0, 1.5)", "distance_to_the_next_conduction_band_eV": 0.0, "hole_mass_mₑ": 0.59, "hole_masses_by_direction_mₑ": {"in the ab plane": 0.44, "along c": 2.0}, "hole_density_of_states_mass_mₑ": 0.64, "effective_density_of_valence_states_at_300_K_per_cm3": 1.3e+19, "valence_top_at": "zone-boundary point k = (0, 0, 1.5)", "distance_to_the_next_valence_band_eV": 0.03}, "ground_state": {"method": "r²SCAN+rVV10", "program": "dft", "energy_above_hull_meV_per_atom": 53, "magnetic_order": "none"}, "notes_on_the_results": {"notes": ["Spin–orbit coupling, which is left out, takes much of HSE06's gap, so the real masses may be far from these, and even several times lighter.", "With spin–orbit coupling HSE06 leaves little or no gap, so the real crystal may be a semimetal without these band edges."]}, "run_times": {"this_property": ["r²SCAN+rVV10 single point with band energies, 6 runs (17 atoms, 49 k-points): from 13 s (bands at 14 k-points) to 81 s (bands at 320 k-points) on 16 vCPUs (AMD EPYC), summing to 4.7 min.", "BoltzTraP2, band interpolation and Boltzmann transport (17 atoms, 13 bands, 569 irreducible k-points): 13 s on 4 vCPUs (AMD EPYC).", "Together these used 77 vCPU-minutes."]}}